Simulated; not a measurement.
{"material": "monolayer ZrSe₃ on TiSe₂", "family": "contacts to monolayer semiconductors", "design": {"channel": "ZrSe3", "contact": "TiSe2", "face": null}, "system": "monolayer ZrSe₃ on TiSe₂", "channel": "ZrSe₃", "contact": "TiSe₂", "contact_structure": "1T", "contact_face": "(0001)", "method": "One unstrained sheet on a slab of the contact, relaxed in r²SCAN+rVV10 by our DFT code, with 0.1 eV of Gaussian smearing, from a structure that the learned potential PET-MAD had chosen and relaxed. The free sheet's HSE06 band edges, with spin–orbit shifts from r²SCAN in VASP, are placed by the electrostatic potential at the sheet's innermost atoms. The values are the cells' weighted mean.", "check_against_measurements": {"summary": "Against published spectra of 18 monolayers on clean conductors (such as those of Bruix et al.), hole barriers were 0.20 eV off (root mean square, and 0.64 at worst), and the change from one channel to another 0.13 eV off, while three monolayer transistors' electron barriers (Xing et al. and Liu et al.) were 0.16 to 0.63 eV under the calculated ones. The change from one contact to another is much less sure: in those spectra it was 0.23 eV off, no better than predicting no change (0.20), and in devices, mostly of thicker flakes that were calculated as one sheet, it was 0.34 eV off against 0.42, a gain that rests on one laboratory's series, with only 5 of 14 large calculated changes measured at half their size or more. One more measured contact gave no result, as its relaxation didn't settle. A later comparison, with one spectrum each of MoSSe, WSSe, PtTe₂, phosphorene, arsenene and PbI₂ (such as that of Sakano et al.), was worse: their hole barriers were 0.38 eV off (0.73 for phosphorene), and a change of channel 0.41 eV, against 0.73 for predicting none. Beyond those, only the dichalcogenides of Mo and W, PtSe₂, InSe and GaSe were compared. The other properties, the metallic compounds and most of the other contacts weren't.", "properties": {"electron barrier": {"bar": "missed, with an error of 0.23 eV in a change of contact in spectra, against 0.20 for predicting no change, though it met the bar in devices and, over all the spectra, for a change of channel", "least_change_taken_as_resolved": "0.45 eV"}, "hole barrier": {"bar": "missed, with an error of 0.23 eV in a change of contact in spectra, against 0.20 for predicting no change, though it met the bar in devices and, over all the spectra, for a change of channel", "least_change_taken_as_resolved": "0.45 eV"}}, "failed": {"a barrier's change between two contacts, against spectra": "an error in a change of 0.23 eV, against a bar of 0.40 and 0.20 for predicting no change, though it beat that against devices"}}, "limits": "This is an ideal, clean and static contact to an undoped sheet, unlike a metal that is evaporated straight onto one. The free sheet's edges are moved rigidly, which leaves out the contact's screening of the gap and the mixing of their states. Barriers read from transistors can be far lower. Only pure Fe, Co and Ni have spin, and no charge density wave is looked for, though a contact's free top layer can relax into one. The sheet can shift one thin slab's work function by up to about 0.3 eV.", "definitions": "The electron barrier is the sheet's conduction edge less the Fermi level, and the hole barrier the Fermi level less its valence edge. The spacing is between the two facing planes of atoms. The work of separation parts the two without letting either relax.", "free_sheet": {"structure": "ZrSe₃ type", "lattice_A": [3.761, 5.448], "ionisation_energy_eV": 5.752, "electron_affinity_eV": 4.528}, "values": {"electron_barrier_eV": 0.825, "hole_barrier_eV": 0.399, "work_function_of_slab_underside_eV": 5.527, "vacuum_level_change_on_adding_sheet_eV": -0.174, "rigid_work_of_separation_J_per_m2": 0.276, "spacing_between_outer_planes_A": 3.426}, "cells": [{"contact_thickness": "2 layers", "contact_strains": [0.0153, -0.0106], "area_A2": 163.93, "weight": 1, "values": {"electron_barrier_eV": 0.825, "hole_barrier_eV": 0.399, "work_function_of_slab_underside_eV": 5.527, "vacuum_level_change_on_adding_sheet_eV": -0.174, "rigid_work_of_separation_J_per_m2": 0.276, "spacing_between_outer_planes_A": 3.426}, "largest_force_eV_per_A": 0.036, "structure_from_learned_potential": {"cell_A": [[7.522, 5.448, 0.0], [-7.522, 16.345, 0.0], [0.0, 0.0, 32.948]], "symbols": ["Zr", "Zr", "Se", "Se", "Se", "Se", "Se", "Se", "Zr", "Zr", "Se", "Se", "Se", "Se", "Se", "Se", "Zr", "Zr", "Se", "Se", "Se", "Se", "Se", "Se", "Zr", "Zr", "Se", "Se", "Se", "Se", "Se", "Se", "Zr", "Zr", "Se", "Se", "Se", "Se", "Se", "Se", "Zr", "Zr", "Se", "Se", "Se", "Se", "Se", "Se", "Zr", "Zr", "Se", "Se", "Se", "Se", "Se", "Se", "Zr", "Zr", "Se", "Se", "Se", "Se", "Se", "Se", "Se", "Se", "Se", "Se", "Se", "Se", "Se", "Se", "Se", "Se", "Se", "Se", "Se", "Se", "Se", "Ti", "Ti", "Ti", "Ti", "Ti", "Ti", "Ti", "Ti", "Ti", "Ti", "Ti", "Ti", "Ti", "Ti", "Ti", "Se", "Se", "Se", "Se", "Se", "Se", "Se", "Se", "Se", "Se", "Se", "Se", "Se", "Se", "Se", "Se", "Se", "Se", "Se", "Se", "Se", "Se", "Se", "Se", "Se", "Se", "Se", "Se", "Se", "Se", "Ti", "Ti", "Ti", "Ti", "Ti", "Ti", "Ti", "Ti", "Ti", "Ti", "Ti", "Ti", "Ti", "Ti", "Ti", "Se", "Se", "Se", "Se", "Se", "Se", "Se", "Se", "Se", "Se", "Se", "Se", "Se", "Se", "Se"], "positions_A": [[-1.304, 20.018, 24.306], [0.571, 22.739, 21.333], [-1.32, 21.559, 19.688], [0.576, 21.186, 25.948], [-1.294, 23.9, 19.69], [0.57, 24.294, 25.923], [-1.311, 22.738, 23.307], [0.578, 25.464, 22.3], [-1.308, 25.466, 24.283], [0.572, 28.186, 21.303], [-1.306, 27.022, 19.645], [0.566, 26.636, 25.932], [-1.302, 29.361, 19.665], [0.58, 29.738, 25.907], [-1.304, 28.187, 23.285], [0.58, 30.916, 22.283], [2.457, 9.121, 24.274], [4.339, 11.845, 21.299], [2.458, 10.684, 19.649], [4.331, 10.29, 25.922], [2.463, 13.023, 19.666], [4.349, 13.392, 25.912], [2.464, 11.846, 23.286], [4.343, 14.573, 22.29], [2.466, 14.57, 24.286], [4.346, 17.301, 21.322], [2.448, 16.132, 19.694], [4.346, 15.734, 25.927], [2.477, 18.474, 19.696], [4.348, 18.84, 25.932], [2.468, 17.297, 23.309], [4.342, 20.022, 22.315], [2.462, 20.018, 24.308], [4.337, 22.743, 21.34], [2.437, 21.563, 19.707], [4.345, 21.183, 25.947], [2.475, 23.905, 19.701], [4.334, 24.293, 25.932], [2.456, 22.74, 23.316], [4.339, 25.465, 22.312], [2.453, 25.466, 24.296], [4.33, 28.184, 21.318], [2.448, 27.007, 19.667], [4.33, 26.636, 25.942], [2.46, 29.347, 19.67], [4.334, 29.741, 25.912], [2.45, 28.186, 23.294], [4.34, 30.912, 22.287], [6.224, 14.57, 24.276], [8.105, 17.299, 21.306], [6.216, 16.144, 19.66], [8.101, 15.736, 25.921], [6.232, 18.485, 19.689], [8.113, 18.839, 25.921], [6.23, 17.296, 23.297], [8.104, 20.023, 22.304], [6.227, 20.018, 24.299], [8.103, 22.746, 21.335], [6.2, 21.577, 19.698], [8.11, 21.182, 25.937], [6.241, 23.92, 19.71], [8.102, 24.291, 25.936], [6.223, 22.743, 23.317], [8.102, 25.467, 22.318], [3.886, 5.773, 16.207], [1.868, 2.872, 16.197], [-0.126, -0.039, 16.202], [2.372, 9.039, 16.201], [0.372, 6.132, 16.212], [-1.639, 3.234, 16.197], [0.862, 12.301, 16.218], [-1.14, 9.392, 16.202], [-3.144, 6.492, 16.216], [-0.634, 15.569, 16.201], [-2.652, 12.667, 16.216], [-4.649, 9.754, 16.202], [-2.148, 18.85, 16.202], [-4.141, 15.94, 16.202], [-6.164, 13.034, 16.208], [2.215, 6.954, 14.688], [0.21, 4.055, 14.679], [5.729, 6.598, 14.683], [0.703, 10.221, 14.688], [-1.299, 7.31, 14.686], [4.217, 9.862, 14.683], [-0.796, 13.484, 14.692], [-2.805, 10.583, 14.69], [2.712, 13.118, 14.691], [-2.294, 16.764, 14.684], [-4.305, 13.854, 14.692], [1.211, 16.397, 14.686], [3.722, 3.694, 14.681], [-5.803, 17.13, 14.682], [-0.292, 19.673, 14.685], [2.063, 4.934, 13.159], [0.058, 2.026, 13.16], [5.573, 4.569, 13.162], [0.555, 8.196, 13.166], [-1.45, 5.295, 13.159], [4.067, 7.836, 13.163], [-0.952, 11.464, 13.166], [-2.958, 8.557, 13.169], [2.559, 11.103, 13.163], [-2.454, 14.73, 13.17], [-4.46, 11.828, 13.167], [1.054, 14.366, 13.17], [-3.954, 18.006, 13.16], [-5.962, 15.097, 13.166], [-0.446, 17.641, 13.163], [4.012, 5.812, 10.043], [2.006, 2.906, 10.043], [0.0, 0.0, 10.043], [2.507, 9.08, 10.043], [0.501, 6.175, 10.043], [-1.504, 3.269, 10.043], [1.003, 12.349, 10.043], [-1.003, 9.444, 10.043], [-3.009, 6.538, 10.043], [-0.501, 15.618, 10.043], [-2.507, 12.713, 10.043], [-4.513, 9.807, 10.043], [-2.006, 18.887, 10.043], [-4.012, 15.982, 10.043], [-6.018, 13.076, 10.043], [2.34, 7.022, 8.52], [0.334, 4.116, 8.52], [5.851, 6.659, 8.52], [0.836, 10.291, 8.52], [-1.17, 7.385, 8.52], [4.346, 9.928, 8.52], [-0.669, 13.56, 8.52], [-2.674, 10.654, 8.52], [2.842, 13.197, 8.52], [-2.173, 16.829, 8.52], [-4.179, 13.923, 8.52], [1.337, 16.466, 8.52], [3.845, 3.753, 8.52], [-5.683, 17.192, 8.52], [-0.167, 19.735, 8.52], [2.173, 4.964, 7.0], [0.167, 2.058, 7.0], [5.683, 4.601, 7.0], [0.669, 8.233, 7.0], [-1.337, 5.327, 7.0], [4.179, 7.87, 7.0], [-0.836, 11.502, 7.0], [-2.842, 8.596, 7.0], [2.674, 11.139, 7.0], [-2.34, 14.771, 7.0], [-4.346, 11.865, 7.0], [1.17, 14.408, 7.0], [-3.845, 18.04, 7.0], [-5.851, 15.134, 7.0], [-0.334, 17.677, 7.0]]}, "structure_after_dft": {"cell_A": [[7.522, 5.448, 0.0], [-7.522, 16.345, 0.0], [0.0, 0.0, 32.948]], "symbols": ["Zr", "Zr", "Se", "Se", "Se", "Se", "Se", "Se", "Zr", "Zr", "Se", "Se", "Se", "Se", "Se", "Se", "Zr", "Zr", "Se", "Se", "Se", "Se", "Se", "Se", "Zr", "Zr", "Se", "Se", "Se", "Se", "Se", "Se", "Zr", "Zr", "Se", "Se", "Se", "Se", "Se", "Se", "Zr", "Zr", "Se", "Se", "Se", "Se", "Se", "Se", "Zr", "Zr", "Se", "Se", "Se", "Se", "Se", "Se", "Zr", "Zr", "Se", "Se", "Se", "Se", "Se", "Se", "Se", "Se", "Se", "Se", "Se", "Se", "Se", "Se", "Se", "Se", "Se", "Se", "Se", "Se", "Se", "Ti", "Ti", "Ti", "Ti", "Ti", "Ti", "Ti", "Ti", "Ti", "Ti", "Ti", "Ti", "Ti", "Ti", "Ti", "Se", "Se", "Se", "Se", "Se", "Se", "Se", "Se", "Se", "Se", "Se", "Se", "Se", "Se", "Se", "Se", "Se", "Se", "Se", "Se", "Se", "Se", "Se", "Se", "Se", "Se", "Se", "Se", "Se", "Se", "Ti", "Ti", "Ti", "Ti", "Ti", "Ti", "Ti", "Ti", "Ti", "Ti", "Ti", "Ti", "Ti", "Ti", "Ti", "Se", "Se", "Se", "Se", "Se", "Se", "Se", "Se", "Se", "Se", "Se", "Se", "Se", "Se", "Se"], "positions_A": [[-1.307, 20.021, 24.238], [0.572, 22.736, 21.284], [-1.322, 21.554, 19.64], [0.574, 21.193, 25.874], [-1.285, 23.901, 19.642], [0.567, 24.298, 25.847], [-1.315, 22.74, 23.256], [0.577, 25.464, 22.227], [-1.309, 25.469, 24.205], [0.572, 28.186, 21.246], [-1.313, 27.02, 19.595], [0.562, 26.644, 25.848], [-1.296, 29.365, 19.611], [0.584, 29.74, 25.832], [-1.305, 28.19, 23.229], [0.578, 30.916, 22.21], [2.457, 9.122, 24.196], [4.338, 11.848, 21.243], [2.449, 10.688, 19.6], [4.329, 10.297, 25.835], [2.466, 13.034, 19.62], [4.353, 13.392, 25.841], [2.465, 11.847, 23.234], [4.34, 14.574, 22.222], [2.467, 14.569, 24.216], [4.344, 17.303, 21.277], [2.439, 16.137, 19.651], [4.35, 15.739, 25.844], [2.478, 18.483, 19.664], [4.346, 18.842, 25.868], [2.467, 17.297, 23.267], [4.34, 20.021, 22.255], [2.46, 20.02, 24.242], [4.338, 22.741, 21.297], [2.435, 21.562, 19.662], [4.346, 21.189, 25.872], [2.482, 23.908, 19.664], [4.328, 24.297, 25.861], [2.451, 22.742, 23.272], [4.338, 25.465, 22.246], [2.45, 25.47, 24.223], [4.331, 28.182, 21.263], [2.444, 27.006, 19.614], [4.326, 26.644, 25.863], [2.469, 29.351, 19.619], [4.334, 29.744, 25.835], [2.448, 28.188, 23.238], [4.338, 30.914, 22.212], [6.225, 14.569, 24.201], [8.104, 17.302, 21.256], [6.206, 16.144, 19.621], [8.102, 15.741, 25.834], [6.232, 18.49, 19.645], [8.115, 18.84, 25.856], [6.23, 17.297, 23.25], [8.102, 20.022, 22.24], [6.226, 20.018, 24.234], [8.103, 22.747, 21.294], [6.196, 21.575, 19.664], [8.113, 21.186, 25.86], [6.244, 23.922, 19.675], [8.097, 24.294, 25.87], [6.221, 22.744, 23.276], [8.1, 25.467, 22.257], [3.939, 5.779, 16.221], [1.923, 2.876, 16.206], [-0.071, -0.033, 16.214], [2.424, 9.043, 16.205], [0.423, 6.138, 16.224], [-1.587, 3.239, 16.205], [0.913, 12.304, 16.219], [-1.087, 9.398, 16.203], [-3.094, 6.496, 16.223], [-0.578, 15.573, 16.203], [-2.598, 12.667, 16.214], [-4.594, 9.758, 16.202], [-2.091, 18.853, 16.207], [-4.084, 15.943, 16.208], [-6.107, 13.035, 16.209], [2.264, 6.99, 14.695], [0.257, 4.092, 14.693], [5.779, 6.633, 14.692], [0.748, 10.253, 14.689], [-1.251, 7.345, 14.691], [4.263, 9.896, 14.691], [-0.751, 13.517, 14.689], [-2.762, 10.614, 14.687], [2.758, 13.151, 14.69], [-2.248, 16.797, 14.686], [-4.259, 13.888, 14.693], [1.256, 16.429, 14.685], [3.769, 3.73, 14.694], [-5.754, 17.166, 14.689], [-0.245, 19.709, 14.692], [2.115, 4.943, 13.174], [0.111, 2.036, 13.175], [5.625, 4.58, 13.175], [0.608, 8.2, 13.176], [-1.397, 5.302, 13.172], [4.121, 7.843, 13.176], [-0.898, 11.471, 13.171], [-2.905, 8.56, 13.175], [2.613, 11.109, 13.171], [-2.402, 14.74, 13.176], [-4.407, 11.837, 13.171], [1.107, 14.373, 13.174], [-3.901, 18.019, 13.174], [-5.91, 15.11, 13.176], [-0.393, 17.652, 13.172], [4.012, 5.812, 10.116], [2.006, 2.906, 10.116], [0.0, 0.0, 10.116], [2.507, 9.08, 10.116], [0.501, 6.175, 10.116], [-1.504, 3.269, 10.116], [1.003, 12.349, 10.116], [-1.003, 9.444, 10.116], [-3.009, 6.538, 10.116], [-0.501, 15.618, 10.116], [-2.507, 12.713, 10.116], [-4.513, 9.807, 10.116], [-2.006, 18.887, 10.116], [-4.012, 15.982, 10.116], [-6.018, 13.076, 10.116], [2.34, 7.022, 8.599], [0.334, 4.116, 8.599], [5.851, 6.659, 8.599], [0.836, 10.291, 8.599], [-1.17, 7.385, 8.599], [4.346, 9.928, 8.599], [-0.669, 13.56, 8.599], [-2.674, 10.654, 8.599], [2.842, 13.197, 8.599], [-2.173, 16.829, 8.599], [-4.179, 13.923, 8.599], [1.337, 16.466, 8.599], [3.845, 3.753, 8.599], [-5.683, 17.192, 8.599], [-0.167, 19.735, 8.599], [2.173, 4.964, 7.076], [0.167, 2.058, 7.076], [5.683, 4.601, 7.076], [0.669, 8.233, 7.076], [-1.337, 5.327, 7.076], [4.179, 7.87, 7.076], [-0.836, 11.502, 7.076], [-2.842, 8.596, 7.076], [2.674, 11.139, 7.076], [-2.34, 14.771, 7.076], [-4.346, 11.865, 7.076], [1.17, 14.408, 7.076], [-3.845, 18.04, 7.076], [-5.851, 15.134, 7.076], [-0.334, 17.677, 7.076]]}}], "run_times": ["starting structure from the learned potential PET-MAD (154 atoms): 95 s on 16 vCPUs (AMD EPYC).", "r²SCAN+rVV10 relaxation in our DFT code (154 atoms): 2,249 s on 60 vCPUs (Intel Xeon).", "r²SCAN+rVV10 single point in our DFT code (154 atoms): 361 s on 60 vCPUs (Intel Xeon).", "r²SCAN+rVV10 single points on the whole and its two parts in our DFT code (154 atoms): 446 s on 60 vCPUs (Intel Xeon)."]}